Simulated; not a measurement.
{"formula": "CsCo2ScCl8", "space_group": "C2/m", "property": "relaxed structure and formation energy", "method": {"name": "r²SCAN+U+rVV10 (U = 2.3 eV on Co)", "program": "dft", "known_error": "On oxides and halides with a U in our tests, it missed measured formation enthalpies by 0.03 eV per atom and volumes by 2% on average. Its competing phases and elements may have used any of our builds. Put on one zero, their energies agreed within 0.13 meV per atom in nine of ten, but about one magnetic run in fifty ended in another state."}, "notes": ["A learned potential took the relaxation's first steps, and DFT finished it. No distortion of lower symmetry was looked for, except any that an order of spins or orbitals brings, so the crystal may be unstable against one.", "The hull is built from a list of measured and predicted phases of these elements, in the same method. Most of those were relaxed by a learned potential and then loosely by DFT, which in a few left the potential's cell as it was.", "The energies of the metals with a U, and of O₂, F₂ and Cl₂, each have a shift that is fitted to measured formation enthalpies.", "A label such as Cl1 counts that element's sites, in the structure's order.", "Our list of phases has no other structure of this formula, so none was compared.", "In our tests on five chlorides and bromides, the gap in r²SCAN with a U was up to 1.5 eV too narrow.", "r²SCAN+U+rVV10 can choose the wrong magnetic order, or give one to a crystal that really has none."], "caution": "Some of these results are doubtful; see the notes after them.", "values": {"formation_energy_eV_per_atom": -1.68, "energy_above_hull_meV_per_atom": 82, "band_gap_eV": 3.11, "gap_is_direct": false, "least_direct_gap_eV": 3.15, "density_g_per_cm3": 2.87, "volume_Å3_per_atom": 27.92, "magnetic_order": "antiferromagnetic", "kind_of_order_is_decided_in_this_method": true, "net_moment_μB_per_formula_unit": 0.0, "dimensions_of_bonding": 3, "is_polar": false, "nearest_neighbours_Å": {"Co–Cl": 2.21, "Sc–Cl": 2.47, "Cs–Cl": 3.49}, "neighbours": {"Cs": "10 Cl (4 at 3.49, 2 at 3.60 and 4 at 3.96 Å)", "Co": "4 Cl (1 at 2.21, 1 at 2.30 and 2 at 2.32 Å) [CoCl₄ tetrahedron, angles 99 to 119°]", "Sc": "6 Cl (2 at 2.47 and 4 at 2.50 Å) [ScCl₆ octahedron]", "Cl1": "1 Co at 2.30 Å and 1 Sc at 2.47 Å (Co–Cl–Sc 120°)", "Cl2": "1 Co at 2.21 Å and 3 Cs (1 at 3.60 and 2 at 3.96 Å)", "Cl3": "1 Co at 2.32 Å, 1 Sc at 2.50 Å (Co–Cl–Sc 123°) and 1 Cs at 3.49 Å"}, "lowest_mixture_of_other_formulas": [{"formula": "CoCl2", "space_group": "R-3m", "share_of_atoms": 0.5, "formation_energy_eV_per_atom": -1.06, "structure_is_from": "the Materials Project"}, {"formula": "Cs3Sc2Cl9", "space_group": "R-3c", "share_of_atoms": 0.389, "formation_energy_eV_per_atom": -2.475, "structure_is_from": "the Materials Project"}, {"formula": "ScCl3", "space_group": "R-3", "share_of_atoms": 0.111, "formation_energy_eV_per_atom": -2.426, "structure_is_from": "the Materials Project"}], "energy_above_that_mixture_meV_per_atom": 82}, "structure": {"cell": {"a": 10.249, "b": 7.008, "c": 9.503, "beta": 101.02}, "sites": [["Cs", "2a", 0, 0, 0], ["Co", "4i", 0.3939, 0, 0.7015], ["Sc", "2c", 0, 0, 0.5], ["Cl", "4i", 0.2394, 0, 0.4914], ["Cl", "4i", 0.3251, 0, 0.9079], ["Cl", "8j", 0.0382, 0.248, 0.6923]], "relaxed_in": "r²SCAN+U+rVV10 (U = 2.3 eV on Co)", "before_relaxation": {"source": "a calculated one from the Alexandria database", "space_group": "C2/m", "cell": {"a": 10.559, "b": 7.111, "c": 10.057, "beta": 97.26}, "sites": [["Cs", "2a", 0, 0, 0], ["Co", "4i", 0.3835, 0, 0.6955], ["Sc", "2c", 0, 0, 0.5], ["Cl", "4i", 0.2366, 0, 0.5097], ["Cl", "4i", 0.3183, 0, 0.8937], ["Cl", "8j", 0.0158, 0.2461, 0.6828]]}}, "notes_on_the_results": {"notes": ["The lowest orders that were compared lie within 1 meV per magnetic atom of each other, so in this method the crystal would order only below about 10 K, if at all, unless other pairs of spins couple more strongly.", "Through its 4 Cl, Co shares corners with 3 Sc. Through its 6 Cl, Sc shares corners with 6 Co. That count leaves out Cs.", "The formation energy is relative to bcc Cs, Co's fitted energy, hcp Sc (ferromagnetic in r²SCAN+rVV10, unlike the real metal; the moments lower that metal by about 40 meV per Sc atom) and Cl₂'s fitted energy.", "Occupations of the d shells' natural orbitals, out of 1 for each spin, with U = 2.3 eV on Co: Co, majority 1.00 × 4, 0.99 and minority 0.99 × 2, 0.12, 0.10 × 2.", "The electrons with a U may settle in several states, and this is the lowest that a search found in this cell.", "The band gap is indirect, from a point near k = (0, 0.59, 0) to the zone-boundary point k = (1, 0, 0). The least direct gap lies at the zone-boundary point k = (1, 0, 0). Here k is in the reciprocal axes of the conventional cell."]}, "run_times": {"relaxation_and_ground_state": ["The learned potential PET-OMat, first guess at the structure, which DFT may not use (12 atoms): 15 s on 4 vCPUs (AMD EPYC).", "r²SCAN+U+rVV10 single point, 10 runs (12 atoms): from 16 s (36 k-points, spin-polarised, light settings) to 65 s (30 k-points, spin-polarised) on 4 vCPUs (Intel Xeon), summing to 5.3 min.", "r²SCAN+U+rVV10 single point, 19 runs (spin-polarised): from 10 s (12 atoms, 96 k-points, light settings) to 57 s (12 atoms, 100 k-points, light settings) on 16 vCPUs (Intel Xeon), summing to 8.7 min.", "r²SCAN+U+rVV10 search for the lowest filling of the orbitals, 2 runs (12 atoms, 9 k-points, spin-polarised, light settings): 31 s to 6.9 min each on 4 vCPUs (Intel Xeon).", "r²SCAN+U+rVV10 relaxation, 2 runs (12 atoms, 30 k-points, spin-polarised): 19 s (2 steps) and 31 s (7 steps) on 16 vCPUs (Intel Xeon).", "r²SCAN+U+rVV10 single point with band energies, 2 runs (12 atoms, 120 k-points, spin-polarised): 22 s (bands at 14 k-points) and 74 s (bands at 76 k-points) on 16 vCPUs (Intel Xeon).", "Together these used 3.8 vCPU-hours."]}}